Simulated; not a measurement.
{"formula": "ZnSiP2", "space_group": "I-42d", "property": "the electronic and static permittivities, Born charges and optical vibrations at Γ", "method": {"name": "the dielectric response, starting from the crystal as relaxed in PBEsol", "program": "our DFT code", "run_in": "PBEsol", "as_run": ["Our DFT code calculated the response to a field and the vibrations at Γ by perturbation theory in PBEsol, for the relaxed crystal. The k-mesh may be coarse for the vibrations. It wasn't refined further, since a small error in their forces would change the static permittivity by under 4%."], "by_quantity": ["birefringence: PBEsol, of the electrons alone, at long wavelengths; in size", "refractive index: PBEsol, of the electrons alone, at long wavelengths"], "in_general": "Perturbation theory gives the electronic permittivity and, except in most magnets, the Born charges. Where it can't take the ground state's functional, another stands in. Harmonic vibrations give the ions' part. Against measurements, r²SCAN's electronic permittivity was typically 5% off (HSE06's 2%), at worst 31% high or 66% low, and the top frequency 3%. Across 120 crystals, r²SCAN's static permittivity was typically 4% off below 20, and 21% above. Our DFT code gives the electrons' response and force constants. A repeat uses VASP. Our own scripts take slopes where runs give only forces or Berry phases, impose symmetry and sum rules, find the modes, and apply Gonze and Lee's formulas.", "caveats": ["In our tests r²SCAN's ε∞ was 7% above measurement in GaAs, but 29% in Cu₂O, whose band edge has d states."]}, "caution": "Some of these results are doubtful; see the notes after them.", "structure": {"cell": {"a": 5.353, "c": 10.444}, "sites": [["Zn", "4a", 0, 0, 0], ["Si", "4b", 0, 0, 0.5], ["P", "8d", 0.2645, 0.25, 0.125]], "relaxed_in": "PBEsol", "starting_structure": "a calculated one from the Open Quantum Materials Database"}, "values": {"electronic_permittivity": 10.83, "static_permittivity": 12.5, "refractive_index": 3.291, "birefringence": 0.021, "lowest_optical_vibration_at_Γ_in_cm⁻¹": 100, "highest_vibration_at_Γ_without_the_longitudinal_shift_in_cm⁻¹": 483, "highest_vibration_at_Γ_with_the_longitudinal_shift_in_cm⁻¹": 503}, "notes_on_the_results": {"notes": ["Our DFT code calculated the response to a field and the vibrations at Γ by perturbation theory in PBEsol, for the relaxed crystal. The k-mesh may be coarse for the vibrations. It wasn't refined further, since a small error in their forces would change the static permittivity by under 4%.", "Electronic permittivity ε∞, with the ions held: 10.79 in the plane of a and b and 10.93 along c, with a mean of 10.83. Well below the gap and above the vibrations, the mean gives a refractive index of 3.291, and the birefringence is 0.021, with the higher index for a field along c. In PBEsol, whose gaps are usually too narrow, the least direct gap is only 1.16 eV, so the index and the figures that follow from it may be too large. In our tests r²SCAN's ε∞ was 7% above measurement in GaAs, but 29% in Cu₂O, whose band edge has d states.", "Born charges in e, as means over directions: Zn +1.55, Si +2.17, P −1.86 (principal values −2.07, −1.80 and −1.71).", "Static permittivity, with the ions free and the cell held: 12.4 in the plane of a and b and 12.6 along c, with a mean of 12.5. Of the 1.64 that the ions add to the mean, 0.58 comes from the vibration at 482 cm⁻¹ (kinetic energy 55% Si and 44% P), 0.28 from that at 483 cm⁻¹ (53% P and 47% Si) and 0.27 from that at 344 cm⁻¹ (80% P and 17% Zn). The lowest vibration that adds 0.1 or more is at 179 cm⁻¹ (36% P, 34% Si and 30% Zn), and adds 0.11. The polar vibrations' mean frequency, weighted by what each adds and taken over inverse squares, is 348 cm⁻¹.", "Optical vibrations at Γ, without the longitudinal shift, in cm⁻¹: 100* (×2), 130, 143*, 179* (×2), 256* (×2), 322, 323, 328* (×2), 332, 344*, 378, 454* (×2), 460, 482* (×2), 483*. Those marked * are infrared-active. The lowest one's kinetic energy is 72% Zn and 23% P, and the highest one's 53% P and 47% Si. With the field that a long polar wave brings, the highest frequency in any direction is 503 cm⁻¹, and that vibration's kinetic energy is 56% Si and 44% P."], "on_the_method": {"caveats": ["In PBEsol, whose gaps are usually too narrow, the least direct gap is only 1.16 eV, so the index and the figures that follow from it may be too large."]}}, "run_times": {"this_calculation": ["Our DFT code, PBEsol DFPT Γ-point phonons, permittivity and Born charges with their ground state (8 atoms, 147 k-points, 960-point k-mesh for the field's response in a reduced basis): 58 s on 16 vCPUs (AMD EPYC)."]}}